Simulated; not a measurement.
{"formula": "TbNi4B", "space_group": "P6/mmm", "property": "optical response and colour of a metal", "method": {"name": "r²SCAN", "program": "our DFT code", "known_error": "In our tests on 21 metals, its reflectance near 633 nm missed the measured one by 4 percentage points in the median, but by 19 to 28 in copper, TiN and AuAl₂, and in an earlier test by 38 in VN."}, "notes": ["The spectrum is that of independent particles, without local fields or spin–orbit coupling. The free electrons' damping isn't calculated, but taken as 0.1 eV. The transitions between bands are smeared by 0.1 eV, and their lifetimes, which would smooth peaks and dips, are left out.", "A reflectance is a flat surface's at normal incidence, and the colour is that of its mirror reflection in daylight. They and ε are means over polarisations. The film is free-standing and has that mean ε, and the sunlight is AM1.5G. The sphere is far smaller than the wavelength, and a value for a range is a mean over photon energy.", "The 4f electrons of Tb are held in the core, so every transition from or to them is missing.", "The lowest plasmon is taken as the first energy at which ε₁ rises through zero with an ε₂ under 2, or under 5 if that zero is sharp. The strongest peak of energy loss can lie far higher. Over 8 eV ε₁ often grazes zero, so the plasmon can be many eV wide, and another zero could have counted. Its energy hasn't been tested against measurement.", "The remaining notes are on the crystal's structure and ground state.", "Tb is calculated as trivalent, with its 4f electrons held in the core, so their moment and levels are left out. Its PAW file is pslibrary's, regenerated with an added f projector that was set by agreement with VASP."], "values": {"unscreened_plasma_energy_of_free_electrons_eV": 3.66, "least_unscreened_plasma_energy_over_polarisations_eV": 2.87, "polarisation_of_plasmon_and_onset": "along c", "lowest_plasmon_eV": 12.34, "interband_onset_eV": null, "reflectance_percent": {"450 nm": 57, "550 nm": 62, "633 nm": 63, "650 nm": 62}, "permittivity_at_633_nm": {"ε1": -6.2, "ε2": 27}, "interband_ε2": {"0.5 eV": 77, "0.75 eV": 61, "1 eV": 45, "1.25 eV": 31, "1.5 eV": 30, "2 eV": 26, "3 eV": 11, "5 eV": 6.6}, "plasmonic_quality_−ε1/ε2_at_633_nm": 0.23, "colour_CIELAB": {"L*": 83, "a*": 0, "b*": 4, "C*": 4}, "sunlight_absorbed_by_an_opaque_piece_percent": 37, "daylight_through_a_10_nm_film_percent": 20, "width_of_hyperbolic_range_eV": 0.0, "absorption_of_a_small_sphere_in_water_um2_per_um3": {"400 to 700 nm": 16, "700 to 1350 nm": 4.4}, "mean_interband_ε2_from_800_to_2500_nm": 46}, "structure": {"cell": {"a": 4.944, "c": 6.884}, "sites": [["Tb", "1a", 0, 0, 0], ["Tb", "1b", 0, 0, 0.5], ["Ni", "2c", "1/3", "2/3", 0], ["Ni", "6i", 0.5, 0, 0.2918], ["B", "2d", "1/3", "2/3", 0.5]], "relaxed_in": "r²SCAN", "starting_structure": "a calculated one from the Materials Project"}, "ground_state": {"method": "r²SCAN", "program": "our DFT code", "energy_above_hull_meV_per_atom": 0, "magnetic_order_without_4f_moments": "none"}, "notes_on_the_results": {"notes": ["The free electrons' plasma energy is 3.66 eV (2.9 across c and 4.9 along c). The plasmon is given for light polarised along c, where the crystal conducts best. That polarisation's ε₁ first rises through zero at 4.62 eV, but with an ε₂ of 6.5 that is too damped to count as a plasmon. The lowest zero that is sharp, or has little loss, is the plasmon at 12.34 eV.", "For light polarised along c, the ε₂ of the transitions between bands is already over 1 at 0.3 eV, the lowest energy that is looked at, so no onset is given. A clear window, in which it stays under 1 just above the plasmon, is looked for only where the plasmon lies under 5 eV.", "At 633 nm, depending on the polarisation, it reflects 61% across c and 66% along c, a contrast of 5 points.", "The absorption of a small sphere of it in water has no strong, clear peak between 0.5 and 5 eV, but rises to 78 μm² per μm³ by 5 eV. The sphere's plasmon needs ε₁ near −3.5 and a small ε₂.", "From 0.37 eV to 0.83 eV, ε₁ is negative for one polarisation and positive for another, and that is the widest of several such stretches. But to count as hyperbolic it has to be larger in size than ε₂ in both, and no such range is 0.05 eV wide. Within that stretch it comes nearest at 0.62 eV, where ε is 8.1 + 67i across c and −46 + 75i along c."]}, "run_times": {"this_property": ["Our DFT code, r²SCAN single point with independent-particle optics (12 atoms, 567 k-points, 97 empty bands): 37 min on 4 vCPUs (AMD EPYC)."]}}